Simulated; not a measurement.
{"formula": "HfPd14Al", "space_group": "P4/mmm", "property": "Bader charges", "method": {"name": "r²SCAN, with Bader's analysis of the density", "program": "our DFT code", "known_error": "In our tests on over 100 crystals, our DFT code's and VASP's mean charges of an element differed by 0.01 e in the median, and by about 0.3 e at most, in perchlorates, where our DFT code's match a calculation with all the electrons."}, "notes": ["Sites are numbered by element in the order of the structure's list, and are given only where an element's atoms differ by 0.05 e or more.", "A Bader charge is not an oxidation state: in a salt it's usually smaller, and in an alloy it also counts how the atoms share the space.", "Our own script averages the atoms' charges, and gives any maximum of the density on a bond between two like atoms of a non-metal or metalloid to those atoms.", "Electrons between the atoms, as in an electride, count as an atom's unless the density has a maximum there.", "The values leave out spin–orbit coupling."], "structure": {"cell": {"a": 5.572, "c": 7.771}, "sites": [["Hf", "1a", 0, 0, 0], ["Pd", "1b", 0, 0, 0.5], ["Pd", "1d", 0.5, 0.5, 0.5], ["Pd", "2e", 0, 0.5, 0.5], ["Pd", "2f", 0, 0.5, 0], ["Pd", "8r", 0.2519, 0.2519, 0.2452], ["Al", "1c", 0.5, 0.5, 0]], "relaxed_in": "r²SCAN", "starting_structure": "a calculated one from the Alexandria database"}, "values": {"mean_charges_e": {"Hf": 1.87, "Pd": -0.26, "Al": 1.78}, "charges_of_unlike_sites_e": {"Pd1": -0.02, "Pd2": -0.05, "Pd3": -0.06, "Pd4": -0.46, "Pd5": -0.32}, "mean_basin_volumes_Å3": {"Hf": 11.9, "Pd": 15.9, "Al": 7.2}}, "ground_state": {"method": "r²SCAN", "program": "our DFT code", "energy_above_hull_meV_per_atom": 37, "magnetic_order": "none"}, "run_times": {"this_property": ["Our DFT code, r²SCAN single point with Bader charges (16 atoms, 864 k-points): 36 s on 16 vCPUs (Intel Xeon)."]}}